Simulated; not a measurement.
{"formula": "Ni(IO3)2·4H2O", "space_group": "P2_1/c", "property": "band gap and magnetic moments under pressure", "method": {"name": "r²SCAN+rVV10, from cells of slightly less and more volume with the shape and atoms relaxed, at 0 K", "program": "dft", "known_error": "In our tests of r²SCAN on nine mostly stiff crystals without moments, the gap's dE/d ln V was on average 1.0 eV from the measured one and its dE/dP 7 meV per GPa, though a soft crystal's error per GPa can be many times that, and those tests say nothing of a magnet's slopes."}, "notes": ["Its molecules, chains or layers are only weakly bound to one another, so the modulus, and any slope per GPa, is rough.", "The slopes leave out spin–orbit coupling, which can change them.", "The remaining notes are on the crystal's structure and ground state.", "Without a U, the gap in r²SCAN+rVV10 of a compound with moments on an open d shell can be several times too narrow.", "r²SCAN+rVV10 can choose the wrong magnetic order, or give one to a crystal that really has none."], "caution": "The crystal's structure or ground state is in some doubt; see the notes after the results.", "values": {"gap_slope_with_pressure_meV_per_GPa": -41.6, "gap_slope_with_log_volume_eV": 1.06, "least_direct_gap_slope_with_log_volume_eV": 1.09, "log_moment_slope_with_log_volume": -0.01, "hydrostatic_bulk_modulus_GPa": 25.6}, "structure": {"cell": {"a": 8.178, "b": 6.336, "c": 8.384, "beta": 99.84}, "sites": [["Ni", "2a", 0, 0, 0], ["H", "4e", -0.0087, 0.1224, 0.6934], ["H", "4e", 0.1586, 0.0054, 0.7629], ["H", "4e", 0.2585, 0.1182, 0.2267], ["H", "4e", 0.2714, 0.2247, 0.0563], ["I", "4e", 0.3399, 0.6873, 0.033], ["O", "4e", 0.0706, 0.0937, 0.7935], ["O", "4e", 0.1147, 0.7169, 0.9803], ["O", "4e", 0.2349, 0.0977, 0.109], ["O", "4e", 0.3414, 0.0761, 0.4432], ["O", "4e", 0.3502, 0.6149, 0.2435]], "relaxed_in": "r²SCAN+rVV10", "starting_structure": "a measured one from the Crystallography Open Database"}, "ground_state": {"method": "r²SCAN+rVV10", "program": "dft", "energy_above_hull_meV_per_atom": 0, "band_gap_eV": 3.11, "band_gap_with_spin_orbit_eV": 3.03, "magnetic_order": "ferromagnetic", "kind_of_order_is_decided_in_this_method": false}, "notes_on_the_results": {"notes": ["With 2% less and more volume (steps of 0.02 in ln V), and the shape and atoms relaxed, in the same magnetic order, the pressure changes by +0.54 and −0.49 GPa, which is a bulk modulus of 25.6 GPa. Each 1% of volume changes a by 0.07%, b by 0.62% and c by 0.26%, and the angles too.", "The r²SCAN+rVV10 gap changes by −22 meV when squeezed and by +20 meV when stretched, so dE/d ln V is 1.06 eV and dE/dP is −41.6 meV per GPa.", "The least direct gap changes by −23 meV when squeezed and by +20 meV when stretched, so its dE/d ln V is 1.09 eV and its dE/dP is −42.4 meV per GPa.", "The integral of the spin density's size, which is 0.10 μB per atom, changes by +0.02% when squeezed and by −0.02% when stretched, so d ln m/d ln V is −0.01. The net moment doesn't change.", "The remaining notes are on the crystal's structure and ground state.", "Its volume ends 5% smaller than in the measured structure from which it began. The calculation leaves out thermal and zero-point expansion.", "The magnetic order is undecided, since the lowest states are too close to rank with confidence."]}, "run_times": {"this_property": ["r²SCAN+rVV10 relaxation in a fixed cell, 7 runs (42 atoms, 90 k-points, spin-polarised): from 75 s (4 steps) to 4.0 min (7 steps) on 16 vCPUs (Intel Xeon), summing to 17 min.", "r²SCAN+rVV10 single point with band energies, 3 runs (42 atoms, 90 k-points, spin-polarised): from 46 s (bands at 64 k-points) to 62 s (bands at 58 k-points) on 16 vCPUs (Intel Xeon), summing to 2.8 min.", "Together these used 5.3 vCPU-hours."]}}